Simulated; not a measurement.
{"formula": "Li5Cu3Ni2O10", "space_group": "P-1", "property": "altermagnetism and spin splitting", "method": {"name": "r²SCAN+U (U = 2.4 eV on Ni)", "program": "dft", "known_error": "Its classing of a given order agreed with a second analysis for all 137 antiferromagnets in our tests, so it is as sure as the calculated order and structure."}, "notes": ["These values belong to the calculated collinear order, which may well not be the real one, and another order would have others.", "In the calculated order, spins are parallel out to 2.89 Å, and opposed in all of the Cu2–Cu2 pairs at 2.92 Å and in none of the Cu1–Cu2 pairs at 2.93 Å. An element's sites are numbered as they come in the structure. The real crystal's pattern can be another.", "The remaining notes are on the crystal's structure and ground state.", "r²SCAN binds monovalent Cu in oxides too weakly against divalent Cu and the metal, by about 0.1 eV for each Cu atom in our test against measurement. So it makes Cu₂O unstable against CuO and Cu, though the real one is stable.", "r²SCAN+U can choose the wrong magnetic order, or give one to a crystal that really has none."], "caution": "The crystal's structure or ground state is in some doubt; see the notes after the results.", "values": {"is_altermagnet": false, "largest_spin_moment_within_a_sphere_μB": 0.79}, "structure": {"cell": {"a": 4.969, "b": 5.079, "c": 7.472, "alpha": 107.55, "beta": 102.75, "gamma": 101.52}, "sites": [["Li", "1a", 0, 0, 0], ["Li", "2i", 0.1087, 0.2187, 0.7174], ["Li", "2i", 0.2919, 0.5961, 0.0941], ["Cu", "1f", 0.5, 0, 0.5], ["Cu", "2i", 0.1949, 0.392, 0.3962], ["Ni", "2i", 0.4001, 0.8124, 0.8062], ["O", "2i", 0.065, 0.6173, 0.8402], ["O", "2i", 0.1705, 0.8116, 0.5677], ["O", "2i", 0.2821, 1.006, 0.26], ["O", "2i", 0.3712, 0.175, 0.9569], ["O", "2i", 0.4423, 0.4521, 0.6614]], "relaxed_in": "r²SCAN+U (U = 2.4 eV on Ni)", "starting_structure": "a calculated one from the Alexandria database"}, "ground_state": {"method": "r²SCAN+U", "program": "dft", "energy_above_hull_meV_per_atom": 51, "magnetic_order": "antiferromagnetic"}, "notes_on_the_results": {"notes": ["It isn't an altermagnet, since a translation takes one spin's atoms to the other's, which makes the two spins' bands the same at every k-point. None of the orders that were searched is one.", "The remaining notes are on the crystal's structure and ground state.", "The crystal comes out as a metal with its U, which suits insulators: a U favours moments, and an order of charges or orbitals that would open a gap can be missed."]}}